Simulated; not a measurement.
{"formula": "BaYCuFeO5", "space_group": "P4mm", "property": "shifts of the vibrations at Γ with pressure", "method": {"name": "harmonic modes at Γ, from force constants by displacements in r²SCAN+U, in cells with 2% less and more volume, with the shape and atoms relaxed, in the same magnetic order", "program": "The DFT code, with our own scripts for the modes and their slopes", "known_error": "We haven't tested a magnet's slopes against measurement, but in 14 insulators without moments, half of 62 measured slopes, all under 10 cm⁻¹ per GPa, were met within 0.4."}, "notes": ["A Grüneisen parameter is −d ln ν/d ln V, and a slope is that times the frequency over the bulk modulus, both at zero pressure and 0 K.", "In our tests, two codes' Grüneisen parameters differed by up to 0.15 for lines above 170 cm⁻¹, and mostly by up to 0.4 for those from 90 to 150, and none under 90 was compared. For a line near 90 cm⁻¹ that pressure softens fast, they were −5.9 and −4.4.", "Polar modes are taken at their transverse frequencies.", "The remaining notes are on the crystal's structure and ground state.", "r²SCAN+U can choose the wrong magnetic order, or give one to a crystal that really has none."], "caution": "The crystal's structure or ground state is in some doubt; see the notes after the results.", "structure": {"cell": {"a": 3.859, "c": 7.779}, "sites": [["Ba", "1a", 0, 0, 0], ["Y", "1a", 0, 0, 0.4674], ["Cu", "1b", 0.5, 0.5, 0.2576], ["Fe", "1b", 0.5, 0.5, 0.7111], ["O", "1b", 0.5, 0.5, 0.949], ["O", "2c", 0.5, 0, 0.2803], ["O", "2c", 0.5, 0, 0.644]], "relaxed_in": "r²SCAN+U (U = 2.5 eV on Fe)", "starting_structure": "a calculated one from the Materials Project"}, "values": {"highest_mode_slope_cm-1_per_GPa": 4.2, "highest_mode_gruneisen_parameter": 0.71, "least_gruneisen_parameter_of_modes_from_50_cm-1": null, "modes": [{"frequency_cm-1": 93, "symmetry": "E", "allowed_in": "Raman and infrared", "gruneisen_parameter": 2.1, "slope_cm-1_per_GPa": 1.8, "kinetic_energy_and_motion": "Ba 62%, Y 24%"}, {"frequency_cm-1": 116, "symmetry": "A1", "allowed_in": "Raman and infrared", "gruneisen_parameter": 1.9, "slope_cm-1_per_GPa": 2.1, "kinetic_energy_and_motion": "Ba 62%, Cu 18%"}, {"frequency_cm-1": 137, "symmetry": "E", "allowed_in": "Raman and infrared", "gruneisen_parameter": 1.6, "slope_cm-1_per_GPa": 2.1, "kinetic_energy_and_motion": "Cu 46%, O 27%, Fe 25%"}, {"frequency_cm-1": 151, "symmetry": "A1", "allowed_in": "Raman and infrared", "gruneisen_parameter": null, "slope_cm-1_per_GPa": null, "kinetic_energy_and_motion": "Cu 61%, Fe 18%, O 17%"}, {"frequency_cm-1": 182, "symmetry": "B1", "allowed_in": "Raman", "gruneisen_parameter": 1.93, "slope_cm-1_per_GPa": 3.3, "kinetic_energy_and_motion": "O 100%"}, {"frequency_cm-1": 184, "symmetry": "E", "allowed_in": "Raman and infrared", "gruneisen_parameter": 1.17, "slope_cm-1_per_GPa": 2.0, "kinetic_energy_and_motion": "Y 50%, Fe 27%"}, {"frequency_cm-1": 232, "symmetry": "A1", "allowed_in": "Raman and infrared", "gruneisen_parameter": 0.44, "slope_cm-1_per_GPa": 1.0, "kinetic_energy_and_motion": "Y 61%, Fe 24%"}, {"frequency_cm-1": 263, "symmetry": "E", "allowed_in": "Raman and infrared", "gruneisen_parameter": 1.44, "slope_cm-1_per_GPa": 3.6, "kinetic_energy_and_motion": "O 93%"}, {"frequency_cm-1": 320, "symmetry": "E", "allowed_in": "Raman and infrared", "gruneisen_parameter": 0.9, "slope_cm-1_per_GPa": 2.7, "kinetic_energy_and_motion": "O 74%, Fe 20%"}, {"frequency_cm-1": 325, "symmetry": "A1", "allowed_in": "Raman and infrared", "gruneisen_parameter": 0.63, "slope_cm-1_per_GPa": 1.9, "kinetic_energy_and_motion": "O 66%, Fe 18%"}, {"frequency_cm-1": 344, "symmetry": "B1", "allowed_in": "Raman", "gruneisen_parameter": 1.05, "slope_cm-1_per_GPa": 3.4, "kinetic_energy_and_motion": "O 100%"}, {"frequency_cm-1": 351, "symmetry": "E", "allowed_in": "Raman and infrared", "gruneisen_parameter": 1.17, "slope_cm-1_per_GPa": 3.9, "kinetic_energy_and_motion": "O 84%"}, {"frequency_cm-1": 469, "symmetry": "A1", "allowed_in": "Raman and infrared", "gruneisen_parameter": 0.27, "slope_cm-1_per_GPa": 1.2, "kinetic_energy_and_motion": "O 91%"}, {"frequency_cm-1": 535, "symmetry": "E", "allowed_in": "Raman and infrared", "gruneisen_parameter": 1.33, "slope_cm-1_per_GPa": 6.8, "kinetic_energy_and_motion": "O 96%; stretches Fe–O"}, {"frequency_cm-1": 579, "symmetry": "E", "allowed_in": "Raman and infrared", "gruneisen_parameter": 0.77, "slope_cm-1_per_GPa": 4.3, "kinetic_energy_and_motion": "O 88%; stretches Cu–O"}, {"frequency_cm-1": 630, "symmetry": "A1", "allowed_in": "Raman and infrared", "gruneisen_parameter": 0.71, "slope_cm-1_per_GPa": 4.2, "kinetic_energy_and_motion": "O 82%, Fe 17%; stretches Fe–O"}], "bulk_modulus_GPa": 105, "percent_change_of_axes_for_1_percent_of_volume": {"a": 0.12, "c": 0.76}}, "ground_state": {"method": "r²SCAN+U", "program": "dft", "energy_above_hull_meV_per_atom": 0, "magnetic_order": "antiferromagnetic"}, "notes_on_the_results": {"notes": ["The line at 151 cm⁻¹ moves too unevenly on the two sides to have a single slope. Squeezing and stretching give Grüneisen parameters of 2.94 and 1.67. Any other figure for such a line is the mean of the two sides', and counts as no value.", "A separate calculation of its harmonic spectrum, by frozen waves, found no imaginary mode at its own wavevectors.", "The remaining notes are on the crystal's structure and ground state.", "The crystal has moments on Cu, which has no U, and in our tests on such compounds the gap in r²SCAN+U was typically a third of HSE06's."]}, "run_times": {"this_property": ["r²SCAN+U relaxation in a fixed cell, 7 runs (18 atoms, 200 k-points, spin-polarised): from 23 s (1 step) to 50 s (6 steps) on 16 vCPUs (AMD EPYC), summing to 4.2 min.", "r²SCAN+U finite-difference Γ-point phonons with their ground state, 3 runs (18 atoms, 100 k-points, spin-polarised): 4.0 to 6.7 min each on 16 vCPUs, summing to 15 min.", "Together these used 5.2 vCPU-hours."]}}